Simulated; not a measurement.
{"formula": "MnGa2S4", "space_group": "I-4", "property": "relaxed structure and formation energy", "method": {"name": "r²SCAN", "program": "dft", "known_error": "On compounds other than oxides and halides in our tests, it missed measured formation enthalpies by 0.06 eV per atom and volumes by 1.6% on average. Its competing phases and elements may have used one too. Put on one zero, their energies agreed within 0.13 meV per atom in nine of ten, but about one magnetic run in fifty ended in another state."}, "notes": ["A learned potential took the relaxation's first steps, and DFT finished it. No distortion of lower symmetry was looked for, except any that an order of spins or orbitals brings, so the crystal may be unstable against one.", "The hull is built from a list of measured and predicted phases of these elements, in the same method. Most of those were relaxed by a learned potential and then loosely by DFT, which in a few left the potential's cell as it was.", "In our tests the cohesive energies of 22 transition metals missed by 0.4 eV per atom on average, and a compound carries its elements' errors in proportion.", "A label such as Ga1 counts that element's sites, in the structure's order.", "Its gap is called direct or indirect in the zone of the magnetic cell, which is twice as large as the crystal's primitive cell and folds its bands.", "r²SCAN can choose the wrong magnetic order, or give one to a crystal that really has none."], "caution": "Some of these results are doubtful; see the notes after them.", "values": {"formation_energy_eV_per_atom": -0.92, "energy_above_hull_meV_per_atom": 0, "cohesive_energy_eV_per_atom": 3.88, "band_gap_eV": 2.53, "gap_is_direct": false, "least_direct_gap_eV": 2.61, "density_g_per_cm3": 3.5, "volume_Å3_per_atom": 21.87, "magnetic_order": "antiferromagnetic", "kind_of_order_is_decided_in_this_method": true, "net_moment_μB_per_formula_unit": 0.0, "dimensions_of_bonding": 3, "is_polar": false, "nearest_neighbours_Å": {"Ga–S": 2.28, "Mn–S": 2.42}, "neighbours": {"Mn": "4 S at 2.42 Å [MnS₄ tetrahedron]", "Ga1": "4 S at 2.29 Å [GaS₄ tetrahedron]", "Ga2": "4 S at 2.28 Å [GaS₄ tetrahedron, angles 107 to 115°]", "S": "2 Ga at 2.28 and 2.29 Å and 1 Mn at 2.42 Å"}, "shortest_distances_of_other_pairs_Å": {"Mn–Ga": 3.75, "Ga–Ga": 3.75}, "lowest_mixture_of_other_formulas": [{"formula": "MnGa6S10", "space_group": "C2", "share_of_atoms": 0.809, "formation_energy_eV_per_atom": -0.852, "structure_is_by_analogy": true}, {"formula": "MnS", "space_group": "F-43m", "share_of_atoms": 0.191, "formation_energy_eV_per_atom": -1.12, "structure_is_from": "the Materials Project"}], "energy_above_that_mixture_meV_per_atom": -17}, "measured": ["Measured: band gap 3.75 eV (single crystal, along c, spectroscopic ellipsometry).", "Measured: band gap 3.47 eV (single crystal, in the basal plane, spectroscopic ellipsometry).", "Measured on MnGa2S4 (α, C2/c): density 3.6 g/cm³ (X-ray density).", "Measured on MnGa2S4 (C2/c): volume 20.77 Å³/atom (diffraction)."], "structure": {"cell": {"a": 5.457, "c": 10.281}, "sites": [["Mn", "2a", 0, 0, 0], ["Ga", "2b", 0, 0, 0.5], ["Ga", "2c", 0, 0.5, 0.25], ["S", "8g", 0.2394, 0.24, 0.369]], "relaxed_in": "r²SCAN", "before_relaxation": {"source": "a calculated one from the Materials Project", "space_group": "I-4", "cell": {"a": 5.453, "c": 10.287}, "sites": [["Mn", "2a", 0, 0, 0], ["Ga", "2b", 0, 0, 0.5], ["Ga", "2c", 0, 0.5, 0.25], ["S", "8g", 0.2397, 0.2398, 0.369]]}}, "notes_on_the_results": {"notes": ["Through its 4 S, Mn shares corners with 8 Ga. Through its 4 S, each Ga shares corners with 4 Mn and 4 Ga (Ga–S–Ga 110°).", "The formation energy is relative to antiferromagnetic δ-Mn (lower in r²SCAN than its usual form), α-Ga and orthorhombic S₈.", "The MnS in the mixture lies 45 meV per atom below its usual form, which is in space group Fm-3m (COD 9008675).", "Another structure of this formula, a measured one (COD 1530645) in space group C2/c, lies 15 meV per atom above the crystal.", "The relaxed crystal is itself among the listed phases, one from the Materials Project, and the Materials Project or the COD lists a sample in its space group.", "Without a U, the gap in r²SCAN of a compound with moments on an open d shell can be several times too narrow."]}, "run_times": {"relaxation_and_ground_state": ["r²SCAN single point, 9 runs (spin-polarised): from 7 s (7 atoms, 75 k-points, light settings) to 16 s (14 atoms, 54 k-points, light settings) on 4 vCPUs (AMD EPYC), summing to 94 s.", "r²SCAN single point, 2 runs (14 atoms, spin-polarised): 9 s (64 k-points, light settings) and 17 s (128 k-points) on 16 vCPUs (AMD EPYC).", "r²SCAN relaxation (7 atoms, 75 k-points, spin-polarised, 5 steps): 14 s on 4 vCPUs (AMD EPYC).", "r²SCAN single point with band energies, 2 runs (14 atoms, 128 k-points, spin-polarised): 19 s (bands at 24 k-points) and 34 s (bands at 100 k-points) on 16 vCPUs (AMD EPYC).", "Together these used 28 vCPU-minutes."]}}